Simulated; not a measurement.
{"formula": "Pd7Cu4Au", "space_group": "P-3m1", "property": "optical response and colour of a metal", "method": {"name": "r²SCAN", "program": "dft", "known_error": "In our tests on 21 metals, its reflectance near 633 nm missed the measured one by 4 percentage points in the median, but by 19 to 28 in copper, TiN and AuAl₂, and in an earlier test by 38 in VN."}, "notes": ["The spectrum is that of independent particles, without local fields or spin–orbit coupling. The free electrons' damping isn't calculated, but taken as 0.1 eV. The transitions between bands are smeared by 0.1 eV, and their lifetimes, which would smooth peaks and dips, are left out.", "A reflectance is a flat surface's at normal incidence, and the colour is that of its mirror reflection in daylight. They and ε are means over polarisations. The film is free-standing and has that mean ε, and the sunlight is AM1.5G. The sphere is far smaller than the wavelength, and a value for a range is a mean over photon energy.", "r²SCAN puts the filled d bands of Cu too high, so any transitions from them begin too low, in a true metal by some tenths of an eV.", "The lowest plasmon is taken as the first energy at which ε₁ rises through zero with an ε₂ under 2, or under 5 if that zero is sharp."], "structure": {"cell": {"a": 4.3, "c": 10.628}, "sites": [["Pd", "1a", 0, 0, 0], ["Pd", "2c", 0, 0, 0.2498], ["Pd", "2d", "1/3", "2/3", 0.1433], ["Pd", "2d", "1/3", "2/3", 0.4013], ["Cu", "2d", "1/3", "2/3", 0.666], ["Cu", "2d", "1/3", "2/3", 0.9025], ["Au", "1b", 0, 0, 0.5]], "relaxed_in": "r²SCAN", "starting_structure": "a calculated one from the Alexandria database"}, "values": {"unscreened_plasma_energy_of_free_electrons_eV": 3.91, "least_unscreened_plasma_energy_over_polarisations_eV": 3.55, "polarisation_of_plasmon_and_onset": "along c", "lowest_plasmon_eV": null, "interband_onset_eV": null, "reflectance_percent": {"450 nm": 54, "550 nm": 60, "633 nm": 64, "650 nm": 65}, "permittivity_at_633_nm": {"ε1": -9.4, "ε2": 18}, "interband_ε2": {"0.5 eV": 90, "0.75 eV": 60, "1 eV": 42, "1.25 eV": 33, "1.5 eV": 26, "2 eV": 17, "3 eV": 11, "5 eV": 5.6}, "plasmonic_quality_−ε1/ε2_at_633_nm": 0.53, "colour_CIELAB": {"L*": 82, "a*": 1, "b*": 6, "C*": 6}, "sunlight_absorbed_by_an_opaque_piece_percent": 34, "daylight_through_a_10_nm_film_percent": 28, "width_of_hyperbolic_range_eV": 0.0, "absorption_of_a_small_sphere_in_water_um2_per_um3": {"400 to 700 nm": 20, "700 to 1350 nm": 4.4}, "mean_interband_ε2_from_800_to_2500_nm": 46}, "ground_state": {"method": "r²SCAN", "program": "dft", "energy_above_hull_meV_per_atom": 58, "magnetic_order": "none"}, "notes_on_the_results": {"notes": ["The free electrons' plasma energy is 3.91 eV (3.5 across c and 4.5 along c). The plasmon is given for light polarised along c, where the crystal conducts best. That polarisation's ε₁ first rises through zero at 6.90 eV, but with an ε₂ of 2.7 that is too damped to count as a plasmon. With such a loss a zero counts only if its width is under a fifth of its energy, and this one's width is 3.96 eV. That polarisation has no plasmon up to 24 eV.", "For light polarised along c, the ε₂ of the transitions between bands is already over 1 at 0.3 eV, the lowest energy that is looked at, so no onset is given.", "The absorption of a small sphere of it in water has no strong, clear peak between 0.5 and 5 eV, but rises to 82 μm² per μm³ by 5 eV. The sphere's plasmon needs ε₁ near −3.5 and a small ε₂."]}, "run_times": {"this_property": ["r²SCAN single point with independent-particle optics (12 atoms, 400 k-points, 199 bands, k·p interpolation between the k-points): 5.7 min on 4 vCPUs (Intel Xeon)."]}}